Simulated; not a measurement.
{"formula": "Ge7Si9", "space_group": "P1", "property": "elastic stiffness", "method": {"name": "r²SCAN, from the stresses under strains of about 1% with the atoms relaxed, at 0 K", "program": "dft", "known_error": "In our tests of r²SCAN on semiconductors and insulators without moments, the bulk modulus was typically 6% from the measured one (167 crystals), and the shear modulus 4%, mostly too high (57)."}, "notes": ["The constants are the independent ones, in Voigt's notation, with x along a and y in the plane of a and b.", "The first three moduli are a polycrystal's, as Hill's means of Reuss's and Voigt's bounds, and they give the sound speeds and the Debye temperature. The hydrostatic bulk modulus is a single crystal's, in the limit of zero pressure. The minimum conductivity is Cahill's estimate of what vibrations alone would carry in the same solid fully disordered, at high temperature, and isn't the crystal's.", "An elastically stable crystal can still have unstable vibrations."], "values": {"bulk_modulus_GPa": 85.9, "shear_modulus_GPa": 63.8, "young_modulus_GPa": 153, "poisson_ratio": 0.2, "elastically_stable": true, "elastic_constants_GPa": {"C11": 179, "C12": 25.4, "C13": 53.6, "C22": 179, "C23": 53.6, "C33": 150, "C44": 76.6, "C55": 76.6, "C66": 48.5, "C14": 0.0, "C15": 0.0, "C16": 0.0, "C24": 0.0, "C25": 0.1, "C26": 0.0, "C34": 0.0, "C35": 0.1, "C36": 0.0, "C45": 0.0, "C46": 0.0, "C56": 0.0}, "density_g_per_cm3": 3.73, "hydrostatic_bulk_modulus_GPa": 85.9, "bulk_modulus_bounds_GPa": [85.9, 85.9], "shear_modulus_bounds_GPa": [62.2, 65.4], "universal_anisotropy_index": 0.26, "bulk_over_shear_modulus": 1.35, "young_moduli_along_x_y_z_GPa": [159, 160, 122], "linear_compressibilities_along_x_y_z_per_TPa": [3.88, 3.87, 3.89], "longitudinal_sound_speed_km_per_s": 6.77, "transverse_sound_speed_km_per_s": 4.14, "mean_sound_speed_km_per_s": 4.57, "debye_temperature_K": 491, "minimum_lattice_thermal_conductivity_W_per_m_K": 1.1}, "structure": {"cell": {"a": 7.827, "b": 7.831, "c": 11.07, "alpha": 90, "beta": 89.99, "gamma": 90}, "sites": [["Ge", "1a", 0, 0, 0], ["Ge", "1a", 0.0003, 0.4942, 0.4994], ["Ge", "1a", 0.2482, 0.494, 0.1236], ["Ge", "1a", 0.2503, 0.7521, 0.2481], ["Ge", "1a", 0.252, 0.4981, 0.6296], ["Ge", "1a", 0.4953, 0.2483, 0.3771], ["Ge", "1a", 0.4953, 0.7504, 0.8791], ["Ge", "1a", 0.4992, 0.7494, 0.3796], ["Ge", "1a", 0.7463, 0.4941, 0.627], ["Ge", "1a", 0.748, 0.7494, 0.2465], ["Ge", "1a", 0.75, 0.0039, 0.6256], ["Ge", "1a", 0.7519, 0.2483, 0.249], ["Ge", "1a", 0.7519, 0.7495, 0.7528], ["Ge", "1a", 0.9991, 0.7532, 0.3768], ["Si", "1a", 0.0028, 0.0035, 0.502], ["Si", "1a", 0.0027, 0.2447, 0.3744], ["Si", "1a", 0.0027, 0.7469, 0.8764], ["Si", "1a", 0.2466, 0.2457, 0.2506], ["Si", "1a", 0.2465, 0.752, 0.7517], ["Si", "1a", 0.2483, 0.0001, 0.6282], ["Si", "1a", 0.2499, 0.246, 0.7538], ["Si", "1a", 0.2518, 0.0035, 0.1251], ["Si", "1a", 0.4957, 0, 0.5045], ["Si", "1a", 0.4984, 0.0037, 0.0024], ["Si", "1a", 0.498, 0.4978, 0.5021], ["Si", "1a", 0.4991, 0.2478, 0.8766], ["Si", "1a", 0.5008, 0.4945, 1.0001], ["Si", "1a", 0.7465, 0, 0.1228], ["Si", "1a", 0.7483, 0.2483, 0.7551], ["Si", "1a", 0.7499, 0.4978, 0.1213], ["Si", "1a", 0.9975, 0.498, 0.9975], ["Si", "1a", 0.9992, 0.2511, 0.8742]], "relaxed_in": "r²SCAN", "starting_structure": "a calculated one from the Open Quantum Materials Database"}, "ground_state": {"method": "r²SCAN", "program": "dft", "energy_above_hull_meV_per_atom": 9, "magnetic_order": "none"}, "notes_on_the_results": {"notes": ["The remaining notes are on the crystal's structure and ground state.", "At its size, the gap in r²SCAN is typically 20 to 40% too narrow, by our tests, and can be under half the real one."]}, "run_times": {"this_property": ["r²SCAN relaxation in a fixed cell for the elastic constants, 12 runs (32 atoms, 90 k-points): from 1.7 min (3 steps) to 5.0 min (4 steps) on 16 vCPUs, summing to 38 min."]}}